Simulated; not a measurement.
{"material": "amorphous SiO₂/largely crystalline HfO₂ with an oxide layer of 75% Mg and 25% Li", "family": "dipole layers between amorphous silica and largely crystalline hafnia", "design": {"dopant": "Mg", "codopant": "Li", "share": 25}, "added_cations_1e14_per_cm2": {"Li": 1.81, "Mg": 5.44}, "method": "Learned potentials made this structure. NEP89 quenched the two films, and PET-MAD relaxed them, and then, with every mass set to 25 u, melted the middle of the stack at 5000 K, held it at 3200 K for 4.5 ps, cooled it to 1400 K in 9 ps and then to 100 K, and relaxed it. r²SCAN at 500 eV (PAW, Γ point, dipole correction) then relaxed it for up to 12 steps, towards 0.12 eV/Å. Atoms tagged 0 stayed where the potentials put them, and those tagged 2 moved as one body. The undoped stacks' and crystalline oxides' values were calculated beforehand in the DFT code, with the same PAW files. A threshold shift is the vacuum step of a blank, which is the same stack with a layer of HfO₂, less this stack's.", "check_against_measurements": "This method missed its check: for six elements, differences between mean shifts were 0.32 V off, where 0.25 was allowed and predicting no change gives 0.44. That supports a large change's direction, and not its size. The other quantities are unchecked. No measured shift was compared for Li.", "limits": "There is no silicon channel, gate metal or fixed charge, and the layer was put at the interface by hand. The potentials have no explicit long-range electrostatics. PET-MAD's energies favour large dipoles more than r²SCAN's do, so it probably exaggerates differences between layers. The slab's free faces can set its gap. The melt's height is fixed by an assumed volume for each oxide, which the added thickness mostly repeats.", "note": "This is one small glass. Its step scatters from glass to glass by 0.6 to 1.2 V, depending on the layer, so only the mean of many is a prediction. A state's shares are as the DFT code divides it among the atoms, and another division would give other shares.", "zero_of_the_shifts": "The blank only adds HfO₂ to HfO₂, which should shift nothing, yet its vacuum step lies 0.26 ± 0.05 V from that of the stack with no layer, for an unknown cause. So the zero of these shifts is unsure by about that much, and those from the blank were mostly more negative than the measured ones.", "threshold_shift_of_all_cells_V": {"mean": -0.521, "standard_error": 0.086, "cells": 126, "mean_from_the_stack_with_no_layer": -0.262}, "r2SCAN": {"vacuum_step_hafnia_less_silica_eV": -0.264, "slab_gap_eV": 4.079, "highest_filled_state_shares": {"O": 0.94, "Si": 0.0, "Hf": 0.03, "Mg": 0.02, "Li": 0.0}, "lowest_empty_state_shares": {"O": 0.68, "Si": 0.21, "Hf": 0.05, "Mg": 0.03, "Li": 0.03}, "threshold_shift_V": -1.438, "largest_force_left_eV_per_angstrom": 0.109, "dopants": {"Li": {"effective_coordination_number": 2.49, "oxygen_bond_angstrom": 2.047, "share_of_its_oxygens_on_Si": 0.5, "share_of_its_oxygens_on_Hf": 0.5}, "Mg": {"effective_coordination_number": 4.1, "oxygen_bond_angstrom": 1.99, "share_of_its_oxygens_on_Si": 0.56, "share_of_its_oxygens_on_Hf": 0.5}}, "Si_O_Si_bridges": 44, "oxygens_on_one_Si": 8, "O_O_bonds": 0}, "structure_from_the_learned_potentials": {"cell_angstrom": [10.5, 10.5, 28.0], "elements": "O O O O O Si Si Si Si O Si Si O O O O O O O O Si Si O O Si Si O O O O Si O O Si Si O O Si O O Si Si Si Si O Si O O O O O O Si Si O O O Si O O O O O Si O O O O O Si O O Hf O Hf Hf Hf Hf O O O O O O O O O O O Hf O O O O O O O O O O O O O O Hf Hf Hf O O O O O Hf Hf Hf O O O O O Hf Hf Hf Hf Hf Hf O Hf O Hf Hf O O O O O Hf Hf O O Hf O O O O Mg O Li O O Mg Mg Mg O O Mg O Mg Li", "tags": "011010011110010011100101011000111100001111111011100001110000000000111001221111211121211221222121121212211212212121211212122122221122111121222112111111111111111", "positions_angstrom": [[1.5, 6.109, 8.733], [9.905, 2.26, 11.874], [10.266, 10.106, 12.088], [9.453, 1.032, 5.406], [2.057, 6.113, 13.934], [4.208, 8.184, 6.411], [9.647, 2.476, 6.201], [8.84, 6.221, 11.395], [2.619, 7.504, 13.409], [3.609, 9.483, 10.629], [7.875, 4.075, 9.671], [3.072, 6.487, 8.599], [7.533, 4.379, 8.102], [9.788, 4.984, 12.154], [8.498, 3.562, 5.787], [2.8, 2.696, 7.725], [2.374, 1.631, 10.065], [1.389, 3.737, 11.206], [6.535, 7.131, 14.746], [9.347, 2.106, 7.764], [7.524, 4.675, 6.516], [10.286, 3.671, 11.243], [7.769, 8.031, 7.844], [3.856, 3.36, 11.68], [6.704, 9.218, 7.874], [0.344, 7.201, 9.052], [8.356, 7.201, 12.492], [3.265, 4.152, 5.64], [8.193, 6.123, 6.131], [9.105, 8.671, 5.604], [2.459, 2.505, 11.449], [6.034, 2.619, 12.859], [9.182, 0.602, 9.897], [6.628, 1.787, 11.594], [9.963, 10.041, 5.917], [0.976, 9.902, 5.398], [5.645, 8.907, 6.689], [2.952, 1.328, 8.589], [5.524, 0.683, 11.154], [2.218, 1.55, 12.702], [5.27, 6.361, 14.175], [2.606, 8.23, 10.537], [9.366, 0.741, 11.522], [4.707, 3.543, 13.077], [9.804, 6.803, 10.205], [2.338, 2.895, 6.168], [7.845, 0.873, 12.131], [3.565, 6.902, 10.106], [7.588, 5.411, 10.607], [3.351, 7.867, 7.764], [0.69, 3.065, 6.036], [9.98, 10.101, 7.539], [4.397, 5.188, 6.279], [4.914, 10.248, 10.006], [5.912, 9.167, 9.321], [5.299, 5.12, 13.064], [5.934, 4.643, 6.076], [2.359, 10.478, 6.013], [3.961, 5.355, 7.847], [3.424, 9.337, 5.591], [2.252, 0.192, 7.645], [2.692, 1.472, 5.418], [4.458, 0.77, 8.853], [8.807, 7.499, 6.738], [10.143, 7.243, 7.601], [4.354, 6.725, 5.664], [1.315, 8.439, 9.564], [9.485, 3.859, 9.84], [7.056, 2.824, 10.361], [9.003, 0.622, 8.321], [7.481, 0.161, 7.891], [1.99, 7.791, 11.936], [3.915, 5.112, 22.174], [5.065, 3.362, 22.598], [7.998, 8.63, 18.552], [5.814, 3.28, 17.207], [0.198, 6.761, 16.877], [10.348, 10.256, 16.256], [10.315, 3.371, 22.602], [1.504, 10.406, 18.912], [1.446, 6.913, 18.933], [1.645, 3.405, 18.884], [2.623, 3.369, 22.549], [9.989, 6.831, 15.049], [5.386, 5.113, 20.784], [9.291, 3.296, 18.692], [9.204, 7.04, 18.233], [5.384, 8.614, 20.782], [10.312, 10.37, 22.597], [5.472, 10.389, 17.218], [7.87, 10.369, 22.548], [7.912, 8.618, 20.59], [5.386, 1.616, 20.779], [6.799, 5.108, 16.928], [2.62, 10.366, 22.545], [9.253, 10.137, 18.201], [0.904, 3.747, 15.028], [2.664, 1.621, 20.59], [1.979, 2.008, 16.752], [2.662, 8.62, 20.585], [9.754, 1.67, 16.82], [5.062, 10.365, 22.595], [5.06, 6.863, 22.597], [9.645, 4.96, 16.946], [5.51, 6.894, 17.144], [1.25, 10.371, 21.072], [2.772, 1.454, 18.468], [7.913, 5.117, 20.593], [10.311, 6.867, 22.598], [5.496, 10.497, 15.246], [7.868, 6.871, 22.548], [4.548, 1.758, 17.511], [6.504, 3.365, 21.072], [8.347, 1.503, 18.406], [1.254, 3.371, 21.074], [6.791, 10.424, 18.953], [6.737, 6.779, 18.94], [7.915, 1.62, 20.591], [6.658, 8.582, 17.098], [7.872, 3.368, 22.549], [2.775, 5.28, 18.56], [3.913, 8.614, 22.171], [9.163, 8.618, 22.176], [8.217, 5.092, 18.412], [6.5, 6.865, 21.073], [9.166, 5.117, 22.177], [2.619, 6.87, 22.541], [3.918, 1.615, 22.173], [1.73, 5.386, 16.848], [0.371, 3.318, 17.06], [6.501, 10.366, 21.072], [0.134, 8.62, 20.786], [4.22, 4.357, 17.643], [6.741, 3.359, 18.923], [4.315, 7.463, 13.344], [3.995, 6.925, 18.503], [9.167, 1.62, 22.177], [2.667, 8.643, 18.309], [0.136, 1.624, 20.786], [2.664, 5.115, 20.588], [1.249, 6.869, 21.069], [8.832, 9.54, 15.295], [7.033, 1.584, 16.864], [0.134, 5.119, 20.784], [1.095, 8.643, 16.891], [1.309, 10.28, 13.156], [0.885, 0.526, 14.844], [5.142, 6.005, 11.259], [3.835, 3.314, 14.406], [4.134, 8.596, 16.67], [2.795, 4.814, 15.277], [2.001, 2.113, 14.683], [0.21, 5.32, 14.027], [3.946, 10.195, 18.602], [4.458, 5.933, 15.508], [4.267, 9.154, 14.786], [2.452, 8.932, 14.111], [8.405, 7.817, 14.354], [7.351, 0.326, 15.005]]}, "structure_after_r2SCAN": {"cell_angstrom": [10.5, 10.5, 28.0], "elements": "O O O O O Si Si Si Si O Si Si O O O O O O O O Si Si O O Si Si O O O O Si O O Si Si O O Si O O Si Si Si Si O Si O O O O O O Si Si O O O Si O O O O O Si O O O O O Si O O Hf O Hf Hf Hf Hf O O O O O O O O O O O Hf O O O O O O O O O O O O O O Hf Hf Hf O O O O O Hf Hf Hf O O O O O Hf Hf Hf Hf Hf Hf O Hf O Hf Hf O O O O O Hf Hf O O Hf O O O O Mg O Li O O Mg Mg Mg O O Mg O Mg Li", "tags": "011010011110010011100101011000111100001111111011100001110000000000111001221111211121211221222121121212211212212121211212122122221122111121222112111111111111111", "positions_angstrom": [[1.5, 6.109, 8.733], [9.902, 2.301, 11.856], [10.227, 10.133, 12.08], [9.453, 1.032, 5.406], [2.029, 6.184, 13.868], [4.208, 8.184, 6.411], [9.647, 2.476, 6.201], [8.825, 6.263, 11.361], [2.579, 7.574, 13.34], [3.618, 9.495, 10.624], [7.868, 4.095, 9.67], [3.072, 6.487, 8.599], [7.533, 4.379, 8.102], [9.76, 5.028, 12.114], [8.498, 3.562, 5.787], [2.8, 2.696, 7.725], [2.359, 1.648, 10.048], [1.378, 3.786, 11.149], [6.505, 7.26, 14.615], [9.347, 2.106, 7.764], [7.524, 4.675, 6.516], [10.279, 3.713, 11.224], [7.769, 8.031, 7.844], [3.852, 3.416, 11.611], [6.704, 9.218, 7.874], [0.356, 7.216, 9.044], [8.332, 7.273, 12.423], [3.265, 4.152, 5.64], [8.193, 6.123, 6.131], [9.105, 8.671, 5.604], [2.454, 2.563, 11.41], [6.016, 2.707, 12.816], [9.161, 0.629, 9.893], [6.61, 1.837, 11.584], [9.963, 10.041, 5.917], [0.976, 9.902, 5.398], [5.645, 8.907, 6.689], [2.952, 1.328, 8.589], [5.532, 0.706, 11.144], [2.208, 1.623, 12.668], [5.241, 6.471, 14.092], [2.602, 8.254, 10.505], [9.349, 0.785, 11.518], [4.688, 3.642, 13.013], [9.805, 6.828, 10.179], [2.338, 2.895, 6.168], [7.833, 0.941, 12.129], [3.576, 6.927, 10.089], [7.576, 5.45, 10.571], [3.351, 7.867, 7.764], [0.69, 3.065, 6.036], [9.98, 10.101, 7.539], [4.397, 5.188, 6.279], [4.923, 10.257, 10.01], [5.916, 9.17, 9.321], [5.283, 5.213, 12.984], [5.934, 4.643, 6.076], [2.359, 10.478, 6.013], [3.961, 5.355, 7.847], [3.424, 9.337, 5.591], [2.252, 0.192, 7.645], [2.692, 1.472, 5.418], [4.458, 0.77, 8.853], [8.807, 7.499, 6.738], [10.143, 7.243, 7.601], [4.354, 6.725, 5.664], [1.33, 8.465, 9.503], [9.476, 3.879, 9.82], [7.032, 2.847, 10.33], [9.003, 0.622, 8.321], [7.481, 0.161, 7.891], [1.933, 7.814, 11.868], [3.853, 5.271, 22.075], [5.003, 3.52, 22.499], [7.924, 8.787, 18.454], [5.755, 3.428, 17.1], [0.145, 6.906, 16.803], [10.284, 10.4, 16.207], [10.253, 3.53, 22.503], [1.446, 10.568, 18.803], [1.375, 7.058, 18.83], [1.58, 3.56, 18.79], [2.561, 3.528, 22.45], [9.968, 6.982, 14.958], [5.323, 5.271, 20.686], [9.227, 3.456, 18.601], [9.123, 7.201, 18.127], [5.322, 8.773, 20.683], [10.249, 10.529, 22.498], [5.401, 10.54, 17.128], [7.807, 10.527, 22.449], [7.849, 8.777, 20.492], [5.324, 1.774, 20.68], [6.745, 5.256, 16.827], [2.558, 10.525, 22.446], [9.181, 10.292, 18.127], [0.864, 3.858, 14.953], [2.602, 1.78, 20.491], [1.917, 2.146, 16.676], [2.6, 8.778, 20.486], [9.685, 1.822, 16.737], [5.0, 10.524, 22.496], [4.998, 7.022, 22.498], [9.586, 5.111, 16.852], [5.438, 7.038, 17.076], [1.188, 10.53, 20.973], [2.72, 1.61, 18.389], [7.851, 5.276, 20.494], [10.249, 7.026, 22.499], [5.419, 10.653, 15.149], [7.806, 7.03, 22.449], [4.496, 1.913, 17.437], [6.441, 3.524, 20.974], [8.269, 1.668, 18.31], [1.191, 3.53, 20.975], [6.72, 10.583, 18.844], [6.665, 6.935, 18.838], [7.853, 1.779, 20.492], [6.588, 8.725, 16.991], [7.81, 3.527, 22.45], [2.715, 5.429, 18.465], [3.85, 8.773, 22.072], [9.101, 8.776, 22.077], [8.152, 5.25, 18.311], [6.437, 7.023, 20.974], [9.104, 5.276, 22.078], [2.556, 7.028, 22.442], [3.856, 1.773, 22.074], [1.675, 5.534, 16.756], [0.304, 3.46, 16.996], [6.439, 10.525, 20.973], [0.072, 8.778, 20.687], [4.162, 4.513, 17.541], [6.679, 3.506, 18.814], [4.273, 7.549, 13.244], [3.924, 7.076, 18.422], [9.104, 1.779, 22.078], [2.596, 8.795, 18.218], [0.074, 1.782, 20.687], [2.602, 5.273, 20.489], [1.186, 7.027, 20.97], [8.776, 9.68, 15.24], [6.974, 1.739, 16.747], [0.072, 5.278, 20.685], [1.025, 8.789, 16.809], [1.276, 10.379, 13.129], [0.834, 0.642, 14.787], [5.252, 6.156, 11.214], [3.814, 3.42, 14.336], [4.064, 8.73, 16.577], [2.759, 4.911, 15.223], [1.952, 2.222, 14.636], [0.17, 5.433, 13.994], [3.884, 10.344, 18.502], [4.422, 6.048, 15.414], [4.214, 9.282, 14.699], [2.407, 9.011, 14.018], [8.38, 7.963, 14.274], [7.296, 0.465, 14.954]]}, "run_times": ["melt and quench of 2 cells with the learned potential PET-MAD, 64 runs (159 atoms): 2,486 to 4,878 s each on 4 vCPUs (AMD EPYC, Intel Xeon).", "r²SCAN relaxation, 127 runs (159 atoms): 87 to 1,360 s each on 16 vCPUs (AMD EPYC, Intel Xeon).", "HSE06 single point, 4 runs (159 atoms): 569 to 758 s each on 16 vCPUs (Intel Xeon)."]}